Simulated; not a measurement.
{"formula": "La2WN4", "space_group": "Fddd", "property": "Seebeck coefficient against doping and temperature", "of": {"carriers": "holes"}, "method": {"name": "Boltzmann equation at a constant relaxation time, on HSE06's bands with spin–orbit coupling, as our own script fitted them to its levels and r²SCAN's", "program": "The DFT code and BoltzTraP2 26.3.1", "known_error": "In our only tests with gaps over 1 eV in r²SCAN, on three oxides and TiCoSb, whose gaps reach 2.2 eV, it fell short of all 14 measured coefficients, typically by a third."}, "notes": ["BoltzTraP2 interpolated the bands from 153 k-points that symmetry leaves distinct, and misses further points near the edges by about 3 meV.", "Each mass is that of one parabolic band with as many holes and the same conductivity or Seebeck coefficient.", "The values without an axis are for grains of all orientations side by side.", "While one sign of carrier conducts, the coefficient depends on how the relaxation time changes with energy, and not on its length. The second set of values has scattering in proportion to the density of states, which in doped crystals missed measurements by more, nearly always falling short, and sometimes had the wrong sign.", "Doping only moves the Fermi level in the static crystal's bands, which is crude at 10²¹ per cm³. Phonon drag and polarons are left out, and whether the crystal can be so doped or so heated isn't calculated.", "The remaining notes are on the crystal's structure and ground state.", "The gap in r²SCAN is typically 20 to 30% too narrow, by our tests."], "caution": "Some of these results are doubtful; see the notes after them.", "values": {"net_doping_per_cm3": [1e+18, 1e+19, 1e+20, 1e+21], "seebeck_coefficient_microvolt_per_K": {"300 K": [621, 424, 237, 102], "600 K": [738, 540, 345, 167], "900 K": [794, 596, 398, 207]}, "seebeck_coefficient_with_scattering_by_density_of_states_microvolt_per_K": {"300 K": [540, 343, 154, 23], "600 K": [646, 448, 253, 84], "900 K": [715, 517, 320, 138]}, "seebeck_coefficient_by_axis_microvolt_per_K": {"a": {"300 K": [619, 422, 234, 95], "600 K": [732, 534, 338, 160], "900 K": [790, 592, 395, 206]}, "b": {"300 K": [612, 414, 227, 98], "600 K": [729, 531, 336, 159], "900 K": [783, 585, 387, 196]}, "c": {"300 K": [642, 445, 258, 115], "600 K": [760, 561, 365, 183], "900 K": [811, 613, 415, 223]}}, "conductivity_over_relaxation_time_1e18_per_ohm_m_s": {"300 K": [0.021, 0.21, 2.0, 16], "600 K": [0.015, 0.15, 1.5, 13], "900 K": [0.011, 0.11, 1.1, 10]}, "conductivity_over_relaxation_time_by_axis_1e18_per_ohm_m_s": {"a": {"300 K": [0.018, 0.18, 1.8, 14], "600 K": [0.013, 0.13, 1.2, 10], "900 K": [0.0092, 0.092, 0.91, 8.1]}, "b": {"300 K": [0.029, 0.29, 2.8, 20], "600 K": [0.02, 0.2, 1.9, 16], "900 K": [0.014, 0.14, 1.4, 12]}, "c": {"300 K": [0.015, 0.15, 1.5, 14], "600 K": [0.013, 0.13, 1.3, 12], "900 K": [0.011, 0.11, 1.0, 9.8]}}, "fermi_level_below_the_valence_band_top_eV": {"300 K": [-0.12, -0.06, 0.01, 0.11], "600 K": [-0.31, -0.19, -0.07, 0.07], "900 K": [-0.54, -0.36, -0.18, 0.02]}, "conductivity_mass_in_electron_masses": {"300 K": [1.4, 1.4, 1.4, 1.7], "600 K": [1.9, 1.9, 1.9, 2.2], "900 K": [2.5, 2.5, 2.5, 2.8]}, "seebeck_mass_in_electron_masses": {"300 K": [2.7, 2.7, 2.8, 3.7], "600 K": [3.3, 3.3, 3.4, 3.6], "900 K": [3.4, 3.4, 3.4, 3.4]}, "highest_power_factor_over_relaxation_time_1e10_W_per_m_K2_s": {"300 K": 17, "600 K": 35, "900 K": 43}, "doping_at_that_power_factor_per_cm3": {"300 K": 8e+20, "600 K": 1e+21, "900 K": 1e+21}, "seebeck_coefficient_at_that_power_factor_microvolt_per_K": {"300 K": 113, "600 K": 167, "900 K": 207}, "gap_of_these_bands_eV": 2.42}, "structure": {"origin_choice": 2, "cell": {"a": 6.758, "b": 10.691, "c": 13.222}, "sites": [["La", "16f", 0.125, 0.4369, 0.125], ["W", "8a", 0.125, 0.125, 0.125], ["N", "32h", 0.0324, 0.2631, 0.4477]], "relaxed_in": "r²SCAN", "starting_structure": "a guess, made by putting other elements into another crystal's structure, and relaxing or resizing it with learned potentials"}, "ground_state": {"method": "r²SCAN", "program": "dft", "energy_above_hull_meV_per_atom": 0, "magnetic_order": "none"}, "notes_on_the_results": {"notes": ["The bands are r²SCAN's, corrected by a fit to HSE06's own levels at 38 k-points. Near the edges the fit misses a point that is left out of it by about 6 meV, on average.", "The bands have a gap of 2.42 eV, against a gap of 1.86 eV in r²SCAN with spin–orbit coupling. HSE06 places f bands only roughly, so these results would be unreliable if the narrow f bands of La lay near a band edge, which this calculation doesn't tell.", "Within 0.3 eV of their top, the valence bands have maxima at a point near k = (0.47, 0, 0) (2 valleys), at a point near k = (0, 0.83, 0) (2 valleys, 0.05 eV lower), at the zone-boundary point k = (0, 1, 0) (one valley, 0.08 eV lower), at a point near k = (0, 0, 0.58) (2 valleys, 0.16 eV lower) and further off at other points. Here k is in the reciprocal axes of the conventional cell. Valleys with a barrier of under 15 meV between them count as one.", "The highest power factor is sought among the dopings of 10¹⁷ to 10²¹ per cm³ that give the coefficient the carriers' own sign, and leave the Fermi level within 0.5 eV of the gap. At 600 and 900 K it is still rising at one of those limits."]}, "run_times": {"this_property": ["r²SCAN+SOC single point with band energies, 6 runs (14 atoms, 45 k-points): from 12 s (bands at 8 k-points) to 70 s (bands at 67 k-points) on 16 vCPUs (Intel Xeon), summing to 3.7 min.", "Gaussian-process model of a hybrid's correction to the bands, 3 runs: 1 s each on 4 vCPUs, summing to 3 s.", "HSE06+SOC single point with band energies, 2 runs (14 atoms, 3×3×3 k-mesh, light settings): 2.9 min (bands at 12 k-points) and 4.2 min (bands at 18 k-points) on 16 vCPUs (Intel Xeon).", "BoltzTraP2, band interpolation and Boltzmann transport (14 atoms, 10 bands, 153 irreducible k-points): 4 s on 4 vCPUs (AMD EPYC).", "BoltzTraP2, band interpolation and search for valleys (14 atoms, 10 bands, 153 irreducible k-points): 2 s on 4 vCPUs (AMD EPYC).", "Together these used 2.9 vCPU-hours."]}}